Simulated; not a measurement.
{"series": "HfO2 with 4 Ce on cation sites, in a cell of 32 formula units, stress-free", "what_changes": "the dopants' arrangement", "about": "These values are gathered from the members' own records, and the series may have further members that aren't given here. A pair of members is compared in the methods that have both. The methods disagree on it if two put it in opposite orders, each by more than any stated margin, and it's otherwise too close to tell if one is within that margin. Signs are counted likewise. A percentage is null where the mean size is within the margin. Agreement between methods doesn't show that they're right.", "quantities": [{"quantity": "the monoclinic (P2₁/c) phase's energy over the polar phase's, in meV per formula unit", "methods_and_checks": ["DFT, from structures that the learned potential PET-MAD proposed. Each semilocal functional has its own relaxations, and any other method is a single point on those of r²SCAN+rVV10. The nearest checks against measurements follow, for r²SCAN+rVV10. The tetragonal phase's energy over the monoclinic's at 0 K, against the heats of that change in hot HfO2 and ZrO2: 28% too high on 2 values (mark 30%); the change is 98% off. This missed our marks. Whether the dopants with which one lab found a high remanent polarisation (Y, La, Sr, Ba, Nd, Sm and Er) favour polar over monoclinic HfO2, at 6.25%, more than those with a low one (Al, Ga, In, Mg, Co and Ni): 42 of 42 pairs go the right way. This met our marks. The order within either group wasn't tested. Which way HfO2's phases move with more Y, Sr, Ba, Mg or Ce, against experiment: 5 of 6 go the right way. This met our marks. The wrong one is Mg's."], "members": [{"member": "in quasi-random arrangement 1", "r²SCAN+rVV10": -13.3, "r²SCAN": -31.9, "PBEsol": -32.0, "LDA": -17.9, "HSE06": -44.6}, {"member": "in quasi-random arrangement 2", "r²SCAN+rVV10": -9.9, "r²SCAN": -29.0, "PBEsol": -29.0, "LDA": -14.5, "HSE06": -42.6}, {"member": "in quasi-random arrangement 3", "r²SCAN": -33.5, "PBEsol": -34.0, "HSE06": -45.2}, {"member": "clustered on neighbouring sites", "r²SCAN+rVV10": -13.5, "r²SCAN": -31.9, "PBEsol": -31.4, "LDA": -17.1, "HSE06": -43.2}, {"member": "filling adjacent cation planes in turn, normal to the polar phase's a axis", "r²SCAN+rVV10": -23.0, "r²SCAN": -40.0, "PBEsol": -40.6, "LDA": -28.3, "HSE06": -49.6}, {"member": "filling adjacent cation planes in turn, normal to the polar phase's b axis", "note": "No value, as the monoclinic phase distorted past our own limits for counting it as that phase."}, {"member": "filling adjacent cation planes in turn, normal to the polar phase's c axis", "r²SCAN+rVV10": -13.7, "r²SCAN": -31.4, "PBEsol": -30.8, "LDA": -16.6, "HSE06": -41.4}]}, {"quantity": "the tetragonal (P4₂/nmc) phase's energy over the polar phase's, in meV per formula unit", "methods_and_checks": ["DFT, from structures that the learned potential PET-MAD proposed. Each semilocal functional has its own relaxations, and any other method is a single point on those of r²SCAN+rVV10. The nearest checks against measurements follow, for r²SCAN+rVV10. The tetragonal phase's energy over the monoclinic's at 0 K, against the heats of that change in hot HfO2 and ZrO2: 28% too high on 2 values (mark 30%); the change is 98% off. This missed our marks. Whether the dopants with which one lab found a high remanent polarisation (Y, La, Sr, Ba, Nd, Sm and Er) favour polar over monoclinic HfO2, at 6.25%, more than those with a low one (Al, Ga, In, Mg, Co and Ni): 42 of 42 pairs go the right way. This met our marks. The order within either group wasn't tested. Which way HfO2's phases move with more Y, Sr, Ba, Mg or Ce, against experiment: 5 of 6 go the right way. This met our marks. The wrong one is Mg's."], "members": [{"member": "in quasi-random arrangement 1", "note": "Its own record lists a doubt. The cell that is listed as tetragonal is so only on average. It has distorted with the cell's own period, and only 25% of the Hf and Zr that could have eight bonds keep them. An undistorted tetragonal phase would lie higher.", "r²SCAN+rVV10": 40.4, "r²SCAN": 42.5, "PBEsol": 35.0, "LDA": 29.3, "HSE06": 45.2}, {"member": "in quasi-random arrangement 2", "note": "Its own record lists a doubt. The cell that is listed as tetragonal is so only on average. It has distorted with the cell's own period, and only 39% of the Hf and Zr that could have eight bonds keep them. An undistorted tetragonal phase would lie higher.", "r²SCAN+rVV10": 47.1, "r²SCAN": 47.5, "PBEsol": 40.2, "LDA": 34.0, "HSE06": 46.3}, {"member": "in quasi-random arrangement 3", "note": "Its own record lists a doubt. The cell that is listed as tetragonal is so only on average. It has distorted with the cell's own period, and only 39% of the Hf and Zr that could have eight bonds keep them. An undistorted tetragonal phase would lie higher.", "r²SCAN+rVV10": 41.9, "r²SCAN": 44.5, "PBEsol": 36.6, "HSE06": 47.2}, {"member": "clustered on neighbouring sites", "note": "Its own record lists a doubt. The cell that is listed as tetragonal is so only on average. It has distorted with the cell's own period, and only 64% of the Hf and Zr that could have eight bonds keep them. An undistorted tetragonal phase would lie higher.", "r²SCAN+rVV10": 51.0, "r²SCAN": 47.0, "PBEsol": 44.2, "LDA": 38.5, "HSE06": 48.7}, {"member": "filling adjacent cation planes in turn, normal to the polar phase's a axis", "note": "No value, as the tetragonal phase distorted past our own limits for counting it as that phase."}, {"member": "filling adjacent cation planes in turn, normal to the polar phase's b axis", "note": "Its own record lists a doubt. Of the Hf and Zr that could have eight bonds in the tetragonal cell, fewer keep them in r²SCAN (50%) than in r²SCAN+rVV10 (100%). So that cell has distorted there, and part of the difference between the functionals is one of structure.", "PBEsol": 44.9, "LDA": 35.0, "HSE06": 50.9}, {"member": "filling adjacent cation planes in turn, normal to the polar phase's c axis", "note": "Its own record lists a doubt. The cell that is listed as tetragonal is so only on average. It has distorted with the cell's own period, and only 36% of the Hf and Zr that could have eight bonds keep them. An undistorted tetragonal phase would lie higher.", "r²SCAN+rVV10": 36.1, "r²SCAN": 38.9, "PBEsol": 30.6, "LDA": 23.3, "HSE06": 41.6}]}, {"quantity": "the polar phase's gap, in eV", "methods_and_checks": ["DFT, from structures that the learned potential PET-MAD proposed. Each semilocal functional has its own relaxations, and any other method is a single point on those of r²SCAN+rVV10. The gap counts a defect's level. The nearest checks against measurements follow. The HSE06 gap, against a film of Hf0.5Zr0.5O2: 6% too high on 1 value (mark 10%). This met our marks."], "members": [{"member": "in quasi-random arrangement 1", "r²SCAN+rVV10": 2.3, "r²SCAN": 2.26, "PBEsol": 2.02, "LDA": 2.08, "HSE06": 3.89}, {"member": "in quasi-random arrangement 2", "r²SCAN+rVV10": 2.31, "r²SCAN": 2.27, "PBEsol": 2.02, "LDA": 2.08, "HSE06": 3.9}, {"member": "in quasi-random arrangement 3", "r²SCAN+rVV10": 2.32, "r²SCAN": 2.28, "PBEsol": 2.04, "LDA": 2.1, "HSE06": 3.93}, {"member": "clustered on neighbouring sites", "r²SCAN+rVV10": 2.34, "r²SCAN": 2.29, "PBEsol": 2.04, "LDA": 2.1, "HSE06": 3.9}, {"member": "filling adjacent cation planes in turn, normal to the polar phase's a axis", "r²SCAN+rVV10": 2.28, "r²SCAN": 2.23, "PBEsol": 2.0, "LDA": 2.06, "HSE06": 3.87}, {"member": "filling adjacent cation planes in turn, normal to the polar phase's b axis", "r²SCAN+rVV10": 2.35, "r²SCAN": 2.31, "PBEsol": 2.06, "LDA": 2.12, "HSE06": 3.93}, {"member": "filling adjacent cation planes in turn, normal to the polar phase's c axis", "r²SCAN+rVV10": 2.32, "r²SCAN": 2.27, "PBEsol": 2.03, "LDA": 2.09, "HSE06": 3.88}], "agreement": {"margin": 0.03, "all methods": {"on_each_member's_sign": {"agree": 7, "disagree": 0}, "on_each_pair's_order": {"agree": 3, "disagree": 0, "too_close_to_tell": 18}}, "r²SCAN against r²SCAN+rVV10": {"on_each_member's_sign": {"agree": 7, "disagree": 0}, "on_each_pair's_order": {"agree": 6, "disagree": 0, "too_close_to_tell": 15}, "mean_difference": -0.0443, "mean_absolute_difference_as_percent_of_the_mean_size": 1.9, "mean_absolute_difference_in_changes_between_members_as_percent_of_their_mean_size": null}, "PBEsol against r²SCAN+rVV10": {"on_each_member's_sign": {"agree": 7, "disagree": 0}, "on_each_pair's_order": {"agree": 5, "disagree": 0, "too_close_to_tell": 16}, "mean_difference": -0.287, "mean_absolute_difference_as_percent_of_the_mean_size": 12.4, "mean_absolute_difference_in_changes_between_members_as_percent_of_their_mean_size": null}, "LDA against r²SCAN+rVV10": {"on_each_member's_sign": {"agree": 7, "disagree": 0}, "on_each_pair's_order": {"agree": 5, "disagree": 0, "too_close_to_tell": 16}, "mean_difference": -0.227, "mean_absolute_difference_as_percent_of_the_mean_size": 9.8, "mean_absolute_difference_in_changes_between_members_as_percent_of_their_mean_size": null}, "HSE06 against r²SCAN+rVV10": {"on_each_member's_sign": {"agree": 7, "disagree": 0}, "on_each_pair's_order": {"agree": 3, "disagree": 0, "too_close_to_tell": 18}, "mean_difference": 1.58, "mean_absolute_difference_as_percent_of_the_mean_size": 68.3, "mean_absolute_difference_in_changes_between_members_as_percent_of_their_mean_size": null}}}, {"quantity": "the barrier to uniform reversal by the tetragonal structure, in meV per formula unit", "methods_and_checks": ["DFT, from structures that the learned potential PET-MAD proposed. Each semilocal functional has its own relaxations, and any other method is a single point on those of r²SCAN+rVV10. A barrier is its top over the starting state, so it leaves out the larger climb from any lower structure on the way. Barriers have no measured values. The nearest checks against measurements follow, for r²SCAN+rVV10. The steepest slope of a uniform reversal's energy against its polarisation, on the route where it's least, against the coercive fields along c of (111) HfO2 films with Ce, Y or Zr: 7.7 times as large on 5 values (mark 50%). This missed our marks. Films switch by nuclei and moving walls."], "members": [{"member": "in quasi-random arrangement 1", "r²SCAN+rVV10": 60.5, "r²SCAN": 61.3, "PBEsol": 53.4, "LDA": 49.0, "HSE06": 56.5}, {"member": "in quasi-random arrangement 2", "r²SCAN+rVV10": 57.6, "r²SCAN": 58.4, "PBEsol": 50.4, "LDA": 45.7, "HSE06": 53.8}, {"member": "in quasi-random arrangement 3", "r²SCAN+rVV10": 57.3, "r²SCAN": 58.0, "PBEsol": 50.5, "LDA": 46.1, "HSE06": 53.7}, {"member": "clustered on neighbouring sites", "r²SCAN+rVV10": 58.4, "r²SCAN": 59.4, "PBEsol": 51.3, "LDA": 46.9, "HSE06": 55.3}, {"member": "filling adjacent cation planes in turn, normal to the polar phase's a axis", "r²SCAN+rVV10": 62.5, "r²SCAN": 63.0, "PBEsol": 54.3, "LDA": 50.1, "HSE06": 56.3}, {"member": "filling adjacent cation planes in turn, normal to the polar phase's b axis", "r²SCAN+rVV10": 57.4, "r²SCAN": 57.8, "PBEsol": 50.2, "LDA": 47.0, "HSE06": 53.4}, {"member": "filling adjacent cation planes in turn, normal to the polar phase's c axis", "r²SCAN+rVV10": 52.3, "r²SCAN": 53.1, "PBEsol": 45.7, "LDA": 40.8, "HSE06": 50.4}], "agreement": {"margin": 2.0, "all methods": {"on_each_member's_sign": {"agree": 7, "disagree": 0}, "on_each_pair's_order": {"agree": 11, "disagree": 0, "too_close_to_tell": 10}}, "r²SCAN against r²SCAN+rVV10": {"on_each_member's_sign": {"agree": 7, "disagree": 0}, "on_each_pair's_order": {"agree": 13, "disagree": 0, "too_close_to_tell": 8}, "mean_difference": 0.714, "mean_absolute_difference_as_percent_of_the_mean_size": 1.2, "mean_absolute_difference_in_changes_between_members_as_percent_of_their_mean_size": 6.6}, "PBEsol against r²SCAN+rVV10": {"on_each_member's_sign": {"agree": 7, "disagree": 0}, "on_each_pair's_order": {"agree": 14, "disagree": 0, "too_close_to_tell": 7}, "mean_difference": -7.17, "mean_absolute_difference_as_percent_of_the_mean_size": 12.4, "mean_absolute_difference_in_changes_between_members_as_percent_of_their_mean_size": 15.0}, "LDA against r²SCAN+rVV10": {"on_each_member's_sign": {"agree": 7, "disagree": 0}, "on_each_pair's_order": {"agree": 13, "disagree": 0, "too_close_to_tell": 8}, "mean_difference": -11.5, "mean_absolute_difference_as_percent_of_the_mean_size": 19.8, "mean_absolute_difference_in_changes_between_members_as_percent_of_their_mean_size": 19.5}, "HSE06 against r²SCAN+rVV10": {"on_each_member's_sign": {"agree": 7, "disagree": 0}, "on_each_pair's_order": {"agree": 12, "disagree": 0, "too_close_to_tell": 9}, "mean_difference": -3.8, "mean_absolute_difference_as_percent_of_the_mean_size": 6.6, "mean_absolute_difference_in_changes_between_members_as_percent_of_their_mean_size": 39.7}}}, {"quantity": "the barrier to uniform reversal across the cation planes, in meV per formula unit", "methods_and_checks": ["DFT, from structures that the learned potential PET-MAD proposed. Each semilocal functional has its own relaxations, and any other method is a single point on those of r²SCAN+rVV10. A barrier is its top over the starting state, so it leaves out the larger climb from any lower structure on the way. Barriers have no measured values. The nearest checks against measurements follow, for r²SCAN+rVV10. The steepest slope of a uniform reversal's energy against its polarisation, on the route where it's least, against the coercive fields along c of (111) HfO2 films with Ce, Y or Zr: 7.7 times as large on 5 values (mark 50%). This missed our marks. Films switch by nuclei and moving walls."], "members": [{"member": "in quasi-random arrangement 1", "r²SCAN+rVV10": 161.8, "r²SCAN": 174.4, "PBEsol": 163.8, "LDA": 161.7, "HSE06": 191.3}, {"member": "in quasi-random arrangement 2", "r²SCAN+rVV10": 156.0, "r²SCAN": 168.2, "PBEsol": 157.6, "LDA": 154.6, "HSE06": 185.5}, {"member": "in quasi-random arrangement 3", "r²SCAN+rVV10": 157.2, "r²SCAN": 169.8, "PBEsol": 159.3, "LDA": 156.8, "HSE06": 187.7}, {"member": "clustered on neighbouring sites", "r²SCAN+rVV10": 162.0, "r²SCAN": 176.3, "PBEsol": 162.5, "LDA": 157.7, "HSE06": 193.0}, {"member": "filling adjacent cation planes in turn, normal to the polar phase's a axis", "r²SCAN+rVV10": 157.3, "r²SCAN": 169.7, "PBEsol": 160.7, "LDA": 158.4, "HSE06": 187.1}, {"member": "filling adjacent cation planes in turn, normal to the polar phase's b axis", "note": "Its own record lists a doubt. In LDA the band across the cation planes settled on another way than in r²SCAN+rVV10, so its top (154.7 meV per formula unit) isn't counted as this route's barrier.", "r²SCAN+rVV10": 162.0, "r²SCAN": 175.5, "PBEsol": 162.0, "HSE06": 193.6}, {"member": "filling adjacent cation planes in turn, normal to the polar phase's c axis", "r²SCAN+rVV10": 161.8, "r²SCAN": 175.9, "PBEsol": 165.3, "LDA": 161.8, "HSE06": 193.7}], "agreement": {"margin": 2.0, "all methods": {"on_each_member's_sign": {"agree": 7, "disagree": 0}, "on_each_pair's_order": {"agree": 9, "disagree": 0, "too_close_to_tell": 12}}, "r²SCAN against r²SCAN+rVV10": {"on_each_member's_sign": {"agree": 7, "disagree": 0}, "on_each_pair's_order": {"agree": 12, "disagree": 0, "too_close_to_tell": 9}, "mean_difference": 13.1, "mean_absolute_difference_as_percent_of_the_mean_size": 8.2, "mean_absolute_difference_in_changes_between_members_as_percent_of_their_mean_size": 33.0}, "PBEsol against r²SCAN+rVV10": {"on_each_member's_sign": {"agree": 7, "disagree": 0}, "on_each_pair's_order": {"agree": 10, "disagree": 0, "too_close_to_tell": 11}, "mean_difference": 1.87, "mean_absolute_difference_as_percent_of_the_mean_size": 1.2, "mean_absolute_difference_in_changes_between_members_as_percent_of_their_mean_size": 52.3}, "HSE06 against r²SCAN+rVV10": {"on_each_member's_sign": {"agree": 7, "disagree": 0}, "on_each_pair's_order": {"agree": 12, "disagree": 0, "too_close_to_tell": 9}, "mean_difference": 30.5, "mean_absolute_difference_as_percent_of_the_mean_size": 19.1, "mean_absolute_difference_in_changes_between_members_as_percent_of_their_mean_size": 39.3}, "LDA against r²SCAN+rVV10": {"on_each_member's_sign": {"agree": 6, "disagree": 0}, "on_each_pair's_order": {"agree": 7, "disagree": 0, "too_close_to_tell": 8}, "mean_difference": -0.85, "mean_absolute_difference_as_percent_of_the_mean_size": 0.8, "mean_absolute_difference_in_changes_between_members_as_percent_of_their_mean_size": 65.2}}}, {"quantity": "the barrier on the lowest free path found, in meV per formula unit", "methods_and_checks": ["DFT, from structures that the learned potential PET-MAD proposed. Each semilocal functional has its own relaxations, and any other method is a single point on those of r²SCAN+rVV10. A barrier is its top over the starting state, so it leaves out the larger climb from any lower structure on the way. On a free path the rows of atoms needn't reverse in step, so its barrier depends on the cell's size. The main method is r²SCAN+rVV10. The other methods have only the saddle that is highest in the main one. Barriers have no measured values. The nearest checks against measurements follow, for r²SCAN+rVV10. The steepest slope of a uniform reversal's energy against its polarisation, on the route where it's least, against the coercive fields along c of (111) HfO2 films with Ce, Y or Zr: 7.7 times as large on 5 values (mark 50%). This missed our marks. Films switch by nuclei and moving walls."], "members": [{"member": "in quasi-random arrangement 1", "note": "Its rows are in step at its top. Its own record lists a doubt. In r²SCAN no saddle was found near the free path's top, so it has no value there.", "r²SCAN+rVV10": 57.8, "PBEsol": 50.9, "LDA": 45.9}, {"member": "in quasi-random arrangement 2", "r²SCAN+rVV10": 51.3, "r²SCAN": 51.5, "PBEsol": 44.2, "LDA": 39.1}, {"member": "in quasi-random arrangement 3", "PBEsol": 53.0}, {"member": "clustered on neighbouring sites", "note": "Its rows are in step at its top.", "r²SCAN+rVV10": 55.6, "r²SCAN": 50.4, "PBEsol": 49.2, "LDA": 45.0}, {"member": "filling adjacent cation planes in turn, normal to the polar phase's a axis", "r²SCAN+rVV10": 55.5, "r²SCAN": 59.7, "PBEsol": 55.2, "LDA": 54.7}, {"member": "filling adjacent cation planes in turn, normal to the polar phase's b axis", "r²SCAN+rVV10": 50.9, "PBEsol": 49.5, "LDA": 49.6}, {"member": "filling adjacent cation planes in turn, normal to the polar phase's c axis", "note": "Its own record lists a doubt. In LDA no saddle was found near the free path's top, so it has no value there.", "r²SCAN+rVV10": 49.1, "r²SCAN": 45.9, "PBEsol": 42.5}]}, {"quantity": "the polarisation that reverses by the tetragonal structure, in μC/cm²", "methods_and_checks": ["DFT, from structures that the learned potential PET-MAD proposed. Each semilocal functional has its own relaxations, and any other method is a single point on those of r²SCAN+rVV10. The nearest checks against measurements follow, for r²SCAN+rVV10. The polarisation by the tetragonal route, against spontaneous ones inferred from Y-doped HfO2 films: 12% off on 3 values (mark 20%). This met our marks. That polarisation, against √3 times the remanent one of (111) HfO2 films with Ce, Y or Zr: 2.1 times as large on 5 values (mark 20%); the changes are 46% off; 2 of 2 go the right way. This missed our marks. A remanent value counts only the part of a film that is polar and switches."], "members": [{"member": "in quasi-random arrangement 1", "r²SCAN+rVV10": 48.9, "r²SCAN": 46.9, "LDA": 50.7}, {"member": "in quasi-random arrangement 2", "r²SCAN+rVV10": 49.2, "r²SCAN": 47.1, "PBEsol": 49.0, "LDA": 51.0}, {"member": "in quasi-random arrangement 3", "r²SCAN+rVV10": 49.2, "r²SCAN": 47.2, "PBEsol": 49.0, "LDA": 51.0}, {"member": "clustered on neighbouring sites", "r²SCAN+rVV10": 48.3, "r²SCAN": 46.3, "PBEsol": 48.2, "LDA": 50.2}, {"member": "filling adjacent cation planes in turn, normal to the polar phase's a axis", "r²SCAN+rVV10": 51.0, "r²SCAN": 48.7, "PBEsol": 50.6, "LDA": 53.0}, {"member": "filling adjacent cation planes in turn, normal to the polar phase's b axis", "r²SCAN+rVV10": 48.1, "r²SCAN": 46.1, "PBEsol": 47.8, "LDA": 49.7}, {"member": "filling adjacent cation planes in turn, normal to the polar phase's c axis", "r²SCAN+rVV10": 48.6, "r²SCAN": 46.5, "PBEsol": 48.5, "LDA": 50.5}]}, {"quantity": "the polarisation that reverses across the cation planes, in μC/cm²", "methods_and_checks": ["DFT, from structures that the learned potential PET-MAD proposed. Each semilocal functional has its own relaxations, and any other method is a single point on those of r²SCAN+rVV10. The nearest checks against measurements follow, for r²SCAN+rVV10. The polarisation by the tetragonal route, against spontaneous ones inferred from Y-doped HfO2 films: 12% off on 3 values (mark 20%). This met our marks. That polarisation, against √3 times the remanent one of (111) HfO2 films with Ce, Y or Zr: 2.1 times as large on 5 values (mark 20%); the changes are 46% off; 2 of 2 go the right way. This missed our marks. A remanent value counts only the part of a film that is polar and switches."], "members": [{"member": "in quasi-random arrangement 1", "r²SCAN+rVV10": 71.2, "r²SCAN": 72.5, "PBEsol": 71.4, "LDA": 71.6}, {"member": "in quasi-random arrangement 2", "r²SCAN+rVV10": 70.3, "r²SCAN": 71.8, "PBEsol": 70.7, "LDA": 70.6}, {"member": "in quasi-random arrangement 3", "r²SCAN+rVV10": 70.9, "r²SCAN": 72.3, "PBEsol": 71.3, "LDA": 71.3}, {"member": "clustered on neighbouring sites", "r²SCAN+rVV10": 71.5, "r²SCAN": 72.8, "PBEsol": 71.8, "LDA": 71.8}, {"member": "filling adjacent cation planes in turn, normal to the polar phase's a axis", "r²SCAN+rVV10": 68.7, "r²SCAN": 70.3, "PBEsol": 69.2, "LDA": 68.9}, {"member": "filling adjacent cation planes in turn, normal to the polar phase's b axis", "r²SCAN+rVV10": 71.7, "r²SCAN": 73.1, "PBEsol": 72.2, "LDA": 72.4}, {"member": "filling adjacent cation planes in turn, normal to the polar phase's c axis", "r²SCAN+rVV10": 71.1, "r²SCAN": 72.6, "PBEsol": 71.4, "LDA": 71.4}], "agreement": {"margin": 0.3, "all methods": {"on_each_member's_sign": {"agree": 7, "disagree": 0}, "on_each_pair's_order": {"agree": 15, "disagree": 0, "too_close_to_tell": 6}}, "r²SCAN against r²SCAN+rVV10": {"on_each_member's_sign": {"agree": 7, "disagree": 0}, "on_each_pair's_order": {"agree": 15, "disagree": 0, "too_close_to_tell": 6}, "mean_difference": 1.43, "mean_absolute_difference_as_percent_of_the_mean_size": 2.0, "mean_absolute_difference_in_changes_between_members_as_percent_of_their_mean_size": 12.0}, "PBEsol against r²SCAN+rVV10": {"on_each_member's_sign": {"agree": 7, "disagree": 0}, "on_each_pair's_order": {"agree": 16, "disagree": 0, "too_close_to_tell": 5}, "mean_difference": 0.371, "mean_absolute_difference_as_percent_of_the_mean_size": 0.5, "mean_absolute_difference_in_changes_between_members_as_percent_of_their_mean_size": 12.0}, "LDA against r²SCAN+rVV10": {"on_each_member's_sign": {"agree": 7, "disagree": 0}, "on_each_pair's_order": {"agree": 16, "disagree": 0, "too_close_to_tell": 5}, "mean_difference": 0.371, "mean_absolute_difference_as_percent_of_the_mean_size": 0.5, "mean_absolute_difference_in_changes_between_members_as_percent_of_their_mean_size": 15.4}}}]}